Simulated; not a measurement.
{"formula": "PbCm2Br2", "space_group": "P-3m1", "property": "band gap", "method": {"name": "HSE06, without phonons or spin–orbit coupling", "program": "dft", "known_error": "We have no test on such magnets, and in our tests on four magnetic dioxides of actinides HSE06 missed the measured gap by 0.3 eV on average."}, "notes": ["Whether the gap is direct is judged in the zone of the magnetic cell, which is twice as large as the crystal's primitive cell and folds its bands.", "Spin–orbit coupling, which is left out, may narrow or close this gap.", "In our tests on 186 insulators with lead, it took 0.3 eV off the gap in the median, and up to 1.4.", "HSE06 with spin–orbit coupling isn't set up here for magnets.", "The remaining notes are on the crystal's structure and ground state.", "Nearly all the compounds of Cm from which the hull is built are copies of like elements' compounds, so a missing competing phase is likelier than usual.", "The ground state's two gaps alone don't show whether spin–orbit coupling has inverted the bands.", "r²SCAN+rVV10 can choose the wrong magnetic order, or give one to a crystal that really has none."], "structure": {"cell": {"a": 4.417, "c": 9.751}, "sites": [["Pb", "1a", 0, 0, 0], ["Cm", "2d", "1/3", "2/3", 0.1823], ["Br", "2d", "1/3", "2/3", 0.6492]], "relaxed_in": "r²SCAN+rVV10", "starting_structure": "a guess, made by putting other elements into another crystal's structure, with its cell estimated from like compounds, by learned potentials and a fit to DFT's volumes"}, "values": {"band_gap_eV": 0.36, "gap_type": "direct", "least_direct_gap_eV": 0.36, "band_gap_with_spin_orbit_eV": null}, "ground_state": {"method": "r²SCAN+rVV10", "program": "dft", "energy_above_hull_meV_per_atom": 53, "band_gap_eV": 0.28, "band_gap_with_spin_orbit_eV": 0.16, "magnetic_order": "antiferromagnetic"}, "run_times": {"this_property": ["HSE06 single point with band energies, 4 runs (10 atoms, 30 k-points, spin-polarised): from 3.1 min (bands at 7 k-points) to 8.3 min (bands at 6 k-points) on 16 vCPUs, summing to 24 min.", "PBEsol+U single point, 2 runs (10 atoms, 8 k-points, spin-polarised): 10 to 17 s each on 4 vCPUs (Intel Xeon).", "PBEsol+U search for the lowest filling of the orbitals (10 atoms, 8 k-points, spin-polarised, light settings): 10 s on 4 vCPUs (Intel Xeon).", "Together these used 6.5 vCPU-hours."]}}